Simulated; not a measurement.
{"formula": "CaLaY2Te4", "space_group": "P2/m", "property": "plasma frequency and Fermi velocity", "method": {"name": "r²SCAN+rVV10", "program": "The DFT code and BoltzTraP2 26.3.1", "known_error": "In our tests on 28 metals, its plasma frequencies missed the measured ones by 13% in the median and were mostly too high, most of all in the magnets Fe and FeSn, at 1.7 and 2.6 times the measured."}, "notes": ["BoltzTraP2 interpolated the bands from 4862 irreducible k-points. The sums over the Fermi surface are at 300 K, without spin–orbit coupling. The plasma frequency is Drude's, unscreened. All electrons are taken to have one mean free path λ, which isn't calculated. Correlations that make electrons heavier are left out."], "values": {"plasma_frequency_eV": 4.02, "rms_fermi_velocity_1e5_m_per_s": 6.2, "resistivity_times_mean_free_path_1e-16_ohm_m2": 20.0, "lowest_plasma_frequency_eV": 3.81, "highest_plasma_frequency_eV": 4.27, "resistivity_times_mean_free_path_along_best_axis_1e-16_ohm_m2": 18.1, "resistivity_times_mean_free_path_along_worst_axis_1e-16_ohm_m2": 21.9}, "structure": {"cell": {"a": 7.681, "b": 4.407, "c": 7.695, "beta": 109.36}, "sites": [["Ca", "1a", 0, 0, 0], ["La", "1f", 0, 0.5, 0.5], ["Y", "1e", 0.5, 0.5, 0], ["Y", "1g", 0.5, 0, 0.5], ["Te", "2m", 0.262, 0, 0.76], ["Te", "2n", 0.258, 0.5, 0.2471]], "relaxed_in": "r²SCAN+rVV10", "starting_structure": "a calculated one from the Alexandria database"}, "ground_state": {"method": "r²SCAN+rVV10", "program": "dft", "energy_above_hull_meV_per_atom": 30, "magnetic_order": "none"}, "notes_on_the_results": {"notes": ["The plasma frequency is 4.27 eV along b, 3.96 at 6° from c and 3.81 at 6° from the normal to the bc plane, with a root mean square of 4.02. On their own k-mesh, these sums have 0.50 states per eV and atom at the Fermi level.", "The resistivity times λ is 18.1 × 10⁻¹⁶ Ω m² along b, 20.5 at 2° from c and 21.9 at 2° from the normal to the bc plane, with a harmonic mean of 20.0."]}, "run_times": {"this_property": ["r²SCAN+rVV10 single point with band energies, 11 runs (8 atoms, 200 k-points): from 13 s (bands at 91 k-points) to 48 s (bands at 1,621 k-points) on 16 vCPUs (AMD EPYC), summing to 5.2 min.", "BoltzTraP2, band interpolation and Boltzmann transport, 4 runs (8 atoms, 5 bands): from 4 s (241 irreducible k-points) to 13 s (1,744 irreducible k-points) on 4 vCPUs (AMD EPYC), summing to 26 s.", "BoltzTraP2, band interpolation and Boltzmann transport (8 atoms, 5 bands, 4,862 irreducible k-points): 47 s on 32 vCPUs (AMD EPYC).", "Together these used 1.8 vCPU-hours."]}}